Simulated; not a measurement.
{"formula": "Ca2MgNpN4", "space_group": "I4/mmm", "property": "phonon spectrum", "method": {"name": "harmonic phonons by finite displacements in r²SCAN", "program": "The DFT code for the forces and phonopy 4.13 for the interpolation, with our own scripts for the force constants and sums", "known_error": "In our tests of r²SCAN on magnetic insulators, mostly with a U, the highest optical frequency at Γ, without any longitudinal shift, was typically 1% from the measured one and at worst 35% (17 crystals), and the entropy, which lacks the spins' part, up to 22% too low (4)."}, "notes": ["The force constants are from frozen waves at 5 distinct wavevectors, on a superlattice that is at least 9 Å across.", "Its magnetic state has less symmetry than its space group, as has any distortion that comes with it, which can split modes, and where it makes two kinds of one named point, the softer is listed.", "The LO–TO splitting is from Born charges and ε∞ found by perturbation theory with PBEsol+U, on the crystal as relaxed in PBEsol+U, with a U of 4 eV on Np, so the longitudinal modes and the highest frequency are less sure than the rest.", "The optical frequencies at Γ are without the shift of the longitudinal modes.", "On a superlattice under 10 Å across the displacements may be off by 5% or more, since it has few of the long waves on which they rest.", "The sums over the modes are given whether or not the crystal survives to each temperature, and leave out anharmonicity, thermal expansion and the spins' part.", "An instability between the calculated wavevectors could be missed, as could a weak one to a uniform strain.", "The Debye temperature is that of a Debye spectrum with the same mean frequency, and can lie far from the usual one, which rests on the sound waves.", "The dispersion's lines are in the reciprocal axes of the conventional cell, and run from Γ up to the wave that doubles the primitive cell. A point with * is interpolated, which is least sure for the lowest branches, and can make a real mode imaginary. At ζ = 0 the longitudinal modes have their shift for that direction. On a superlattice under 10 Å across, a low mode with * can be off by half or more, as one was in our test of HfVGe. The moments make some equivalent directions unlike. Each line is only one of those, and its indices don't say which.", "Wavevectors q are in the reciprocal axes of the conventional cell.", "The vibrations are calculated without spin–orbit coupling, which can shift them with such heavy atoms.", "We haven't tested the vibrations of any compound of Np, Pu, Am or Cm against measurement.", "The remaining notes are on the crystal's structure and ground state.", "A partly filled 5f shell has several states in r²SCAN, and a calculation can end in one that is up to 0.1 eV per atom above the lowest, with another gap and another ranking of the magnetic orders.", "The ground state's moments on neptunium are the spins alone, without the orbital moments that spin–orbit coupling brings. The real moments on neptunium, and their order, may be quite different, or they may vanish.", "r²SCAN puts the filled 5f levels of neptunium too high and the empty ones too low, so the real gap may be much wider than r²SCAN's.", "With spin–orbit coupling a gap in r²SCAN is usually too narrow, so it needn't be nearer the real one than the gap without.", "r²SCAN can choose the wrong magnetic order, or give one to a crystal that really has none."], "structure": {"cell": {"a": 4.66, "c": 10.164}, "sites": [["Ca", "4d", 0, 0.5, 0.25], ["Mg", "2a", 0, 0, 0], ["Np", "2b", 0, 0, 0.5], ["N", "4c", 0, 0.5, 0], ["N", "4e", 0, 0, 0.3046]], "relaxed_in": "r²SCAN", "starting_structure": "a calculated one, made by putting other elements into a structure from the Materials Project or the Crystallography Open Database and relaxing it with the learned potential PET-OMat"}, "values": {"has_imaginary_modes": false, "highest_frequency_cm-1": 722, "optical_frequencies_at_gamma_cm-1": [115, 194, 194, 220, 220, 239, 286, 286, 286, 295, 295, 398, 404, 404, 406, 449, 449, 460, 460, 573, 607], "highest_longitudinal_frequency_at_gamma_cm-1": 722, "frequencies_at_zone_boundary_cm-1": {"q = (1/2, 1/2, 0)": [85, 87, 116, 131, 188, 203, 224, 226, 243, 268, 296, 304, 317, 338, 338, 347, 367, 434, 441, 462, 525, 525, 583, 684], "q = (0, 0, 1)": [94, 97, 97, 170, 170, 170, 212, 212, 231, 247, 263, 263, 305, 305, 365, 413, 413, 421, 434, 434, 476, 476, 681, 682], "q = (1/2, 0, 1/2)": [98, 111, 119, 145, 198, 207, 231, 243, 254, 263, 275, 285, 321, 344, 348, 394, 398, 407, 440, 465, 476, 531, 612, 670]}, "dispersion_cm-1": {"(ζ, 0, 0)": {"ζ = 0": [0, 0, 0, 115, 194, 194, 220, 228, 239, 286, 286, 286, 295, 326, 398, 404, 406, 449, 449, 459, 460, 573, 593, 607], "ζ = 1/4*": [68, 69, 98, 116, 203, 205, 221, 231, 255, 272, 275, 299, 307, 338, 374, 400, 402, 441, 445, 462, 469, 558, 578, 642], "ζ = 1/2*": [82, 110, 128, 146, 204, 211, 235, 237, 259, 266, 270, 290, 320, 337, 344, 394, 398, 410, 438, 467, 483, 529, 609, 669], "ζ = 3/4*": [70, 109, 110, 171, 191, 211, 212, 228, 237, 256, 257, 284, 308, 311, 356, 390, 408, 415, 434, 471, 473, 494, 656, 676], "ζ = 1": [94, 97, 97, 170, 170, 170, 212, 212, 231, 247, 263, 263, 305, 305, 365, 413, 413, 421, 434, 434, 476, 476, 681, 682]}, "(ζ, ζ, 0)": {"ζ = 0": [0, 0, 0, 115, 194, 194, 220, 228, 239, 286, 286, 286, 295, 326, 398, 404, 406, 449, 449, 459, 460, 573, 593, 607], "ζ = 1/8*": [39, 54, 83, 113, 197, 205, 213, 235, 248, 278, 278, 284, 296, 340, 388, 393, 397, 447, 456, 456, 463, 570, 575, 628], "ζ = 1/4*": [73, 86, 127, 135, 198, 203, 220, 231, 258, 269, 271, 285, 311, 361, 368, 370, 375, 442, 444, 449, 491, 547, 579, 653], "ζ = 3/8*": [88, 96, 137, 142, 165, 203, 223, 236, 251, 255, 298, 300, 326, 327, 352, 353, 372, 436, 443, 449, 515, 532, 582, 675], "ζ = 1/2": [85, 87, 116, 131, 188, 203, 224, 226, 243, 268, 296, 304, 317, 338, 338, 347, 367, 434, 441, 462, 525, 525, 583, 684]}, "(0, 0, ζ)": {"ζ = 0": [0, 0, 0, 167, 194, 194, 220, 220, 239, 286, 286, 293, 295, 295, 398, 404, 404, 435, 449, 449, 460, 460, 607, 722], "ζ = 1/4*": [33, 33, 40, 167, 191, 191, 219, 219, 238, 280, 280, 287, 298, 299, 393, 405, 406, 432, 447, 447, 463, 463, 616, 719], "ζ = 1/2*": [63, 63, 73, 166, 183, 183, 217, 217, 235, 272, 272, 272, 302, 302, 381, 409, 409, 426, 441, 441, 469, 469, 637, 711], "ζ = 3/4*": [87, 87, 91, 166, 174, 174, 214, 214, 232, 255, 266, 266, 304, 304, 370, 412, 412, 422, 436, 436, 474, 474, 661, 698], "ζ = 1": [94, 97, 97, 170, 170, 170, 212, 212, 231, 247, 263, 263, 305, 305, 365, 413, 413, 421, 434, 434, 476, 476, 681, 682]}}, "density_of_states": {"bin_width_cm-1": 40, "percent_of_modes": [0, 2, 8, 6, 4, 13, 11, 10, 7, 9, 8, 8, 4, 2, 1, 2, 4, 1]}, "mean_frequency_cm-1": 323, "mean_frequency_by_element_cm-1": {"Ca": 262, "Mg": 206, "Np": 156, "N": 425}, "debye_temperature_of_the_mean_frequency_K": 620, "widest_gap_cm-1": 0, "zero_point_energy_meV_per_atom": 60.1, "vibrational_free_energy_meV_per_atom": {"50 K": 60, "100 K": 59, "200 K": 50, "298 K": 33, "600 K": -56, "1000 K": -230}, "vibrational_entropy_J_per_K_mol_atoms": {"50 K": 1.0, "100 K": 4.4, "200 K": 12.7, "298 K": 20.0, "600 K": 35.4, "1000 K": 47.7}, "isochoric_heat_capacity_J_per_K_mol_atoms": {"50 K": 2.5, "100 K": 7.9, "200 K": 16.2, "298 K": 20.0, "600 K": 23.5, "1000 K": 24.4}, "isochoric_specific_heat_at_298_K_J_per_g_K": 0.403, "mean_on_site_force_constant_N_per_m": {"Ca": 176, "Mg": 72, "Np": 514, "N": 163}, "rms_displacement_along_one_axis_at_298_K_Å": {"Ca": 0.067, "Mg": 0.112, "Np": 0.054, "N": 0.081}, "rms_displacement_along_one_axis_at_0_K_Å": {"Ca": 0.042, "Mg": 0.063, "Np": 0.025, "N": 0.058}, "rms_displacement_by_axis_at_298_K_Å": {"Ca": {"c": 0.07, "perpendicular to c": 0.065}, "Mg": {"c": 0.148, "perpendicular to c": 0.088}, "Np": {"c": 0.056, "perpendicular to c": 0.053}, "N": {"c": 0.079, "perpendicular to c": 0.081}}}, "ground_state": {"method": "r²SCAN", "program": "dft", "energy_above_hull_meV_per_atom": 46, "magnetic_order": "antiferromagnetic"}, "notes_on_the_results": {"notes": ["The zone's boundary is listed only where a wave doubles the cell. The softest mode there has 98% of its kinetic energy on N, and moves the atoms mostly perpendicular to c. N moves furthest.", "The spectrum has no gap wider than 6 cm⁻¹.", "The forces are those of its calculated antiferromagnetic order at 0 K."]}, "run_times": {"this_property": ["r²SCAN single point (16 atoms, 128 k-points, spin-polarised): 77 s on 4 vCPUs (Intel Xeon).", "r²SCAN single point, 40 runs (spin-polarised): from 43 s (16 atoms, 128 k-points) to 4.1 min (32 atoms, 64 k-points) on 16 vCPUs, summing to 85 min.", "PBEsol+U single point, 5 runs (16 atoms, spin-polarised): from 16 s (36 k-points, light settings) to 96 s (192 k-points) on 4 vCPUs (Intel Xeon), summing to 3.0 min.", "PBEsol+U search for the lowest filling of the orbitals, 2 runs (16 atoms, 3×3×3 k-mesh, spin-polarised, light settings): 14 to 17 s each on 4 vCPUs (Intel Xeon).", "PBEsol+U relaxation (16 atoms, 48 k-points, spin-polarised, 8 steps): 2.9 min on 4 vCPUs (Intel Xeon).", "PBEsol+U single point with band energies, 2 runs (16 atoms, 192 k-points, spin-polarised): 18 s (bands at 50 k-points) and 31 s (bands at 58 k-points) on 16 vCPUs (Intel Xeon).", "PBEsol+U DFPT permittivity and Born charges with their ground state (16 atoms, 72 k-points, 288-point k-mesh for the field's response in a reduced basis, spin-polarised): 3.3 min on 16 vCPUs (Intel Xeon).", "phonopy, phonon spectrum and thermal properties from given force constants (8 atoms): 3 s on 4 vCPUs (Intel Xeon).", "phonopy, phonon density of states from given force constants (8 atoms): 2 s on 4 vCPUs (Intel Xeon).", "phonopy, phonon dispersion from given force constants (8 atoms): 1 s on 4 vCPUs (Intel Xeon).", "Together these used 24 vCPU-hours."]}}